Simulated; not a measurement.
{"formula": "C6H14Cl6N2Pt", "space_group": "R-3m", "property": "band gap", "method": {"name": "HSE06, without phonons or spin–orbit coupling, but for the values that name the coupling", "program": "dft", "known_error": ""}, "notes": ["If this gap lies between the filled and the empty d levels of Pt, excitations within that shell can absorb light far below it.", "The change that spin–orbit coupling makes to the gap is from HSE06 made self-consistent with it.", "Coordinates of k are in the reciprocal axes of the conventional cell."], "structure": {"cell": {"a": 10.186, "c": 21.113}, "sites": [["N", "6c", 0, 0, 0.1894], ["N", "6c", 0, 0, 0.3068], ["H", "6c", 0, 0, 0.1405], ["H", "6c", 0, 0, 0.3556], ["H", "36i", 0.0216, 0.2163, 0.6961], ["H", "36i", 0.0193, 0.2141, 0.8074], ["Pt", "3a", 0, 0, 0], ["Pt", "3b", 0, 0, 0.5], ["C", "18h", 0.0804, 0.9196, 0.7882], ["C", "18h", 0.0805, 0.9195, 0.7157], ["Cl", "18h", 0.1074, 0.8926, 0.0645], ["Cl", "18h", 0.1068, 0.8932, 0.4352]], "relaxed_in": "r²SCAN+rVV10", "starting_structure": "a measured one from the Crystallography Open Database"}, "values": {"band_gap_eV": 3.33, "gap_type": "indirect", "valence_top_at": "Γ", "conduction_bottom_at": "zone-boundary point k = (0, 0.5, 1)", "least_direct_gap_eV": 3.36, "least_direct_gap_at": "zone-boundary point k = (0, 0.5, 1)", "band_gap_with_spin_orbit_eV": 3.27, "gap_type_with_spin_orbit": "direct, or nearly so", "least_direct_gap_with_spin_orbit_eV": 3.27}, "ground_state": {"method": "r²SCAN+rVV10", "program": "dft", "energy_above_hull_meV_per_atom": 128, "band_gap_eV": 2.24, "band_gap_with_spin_orbit_eV": 2.09, "magnetic_order": "none"}, "run_times": {"this_property": ["HSE06 single point with band energies, 2 runs (58 atoms): 16 s (9 k-points, bands at 1 k-point) and 2.2 min (3×3×3 k-mesh, bands at 3 k-points) on 16 vCPUs.", "HSE06+SOC single point with band energies (58 atoms, 9 k-points, bands at 1 k-point): 2.0 min on 32 vCPUs (Intel Xeon).", "Together these used 1.8 vCPU-hours."]}}